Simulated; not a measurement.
{"series": "dissociative adsorption, as the face changes (reaction: SiH₂Cl₂(g) → SiHCl₂* + H*; crystal: Si; cover of the other sites: H; site's atoms: Si and Ge)", "what_changes": "the face", "about": "These values are gathered from the members' own records, and the series may have further members that aren't given here. A pair of members is compared in the methods that have both. The methods disagree on it if two put it in opposite orders, each by more than any stated margin, and it's otherwise too close to tell if one is within that margin. Signs are counted likewise. A percentage is null where the mean size is within the margin. Agreement between methods doesn't show that they're right.", "quantities": [{"quantity": "the barrier from the lowest earlier minimum on the surface to the saddle, in eV", "methods_and_checks": [{"for": ["(001)-2×1 with rebonded SB steps, at two neighbouring rebonded atoms at a step's foot (bare Si and bare Ge)", "(001)-2×1, at the two atoms of one dimer (bare Si and bare Ge)"], "about": "Plane-wave PAW DFT on slabs in the DFT code, with no zero-point terms. A learned potential proposed the structures, r²SCAN+rVV10 converged them, and any other method is a single point on those. This sort of step missed our check against measurements. Against 3 measured activation energies of hydrides' and HCl's sticking on Si(001) and Ge(001), with zero-point terms added and the lowest of our mechanisms for each, r²SCAN+rVV10 was off by 0.33 eV on average (98% of their mean size), and too low in each. On the same structures the error was 0.26 eV (77%) in HSE06-D3(BJ), 0.21 eV (62%) in rev-vdW-DF2, 0.19 eV (57%) in RPBE. An apparent activation energy of sticking is only a rough measure of the saddle's energy from the gas. RPBE has no dispersion term, so can put a state that dispersion binds, as it does a large adsorbed molecule, far too high. The methods' agreement is therefore also counted without it."}, {"for": ["(110), at two bonded surface atoms (bare Si and bare Ge)"], "about": "Plane-wave PAW DFT on slabs in the DFT code, with no zero-point terms. A learned potential proposed the structures, r²SCAN+rVV10 converged them, and any other method is a single point on those. This sort of step missed our check against measurements. Against 3 measured activation energies of hydrides' and HCl's sticking on Si(001) and Ge(001), with zero-point terms added and the lowest of our mechanisms for each, r²SCAN+rVV10 was off by 0.33 eV on average (98% of their mean size), and too low in each. On the same structures the error was 0.26 eV (77%) in HSE06-D3(BJ), 0.21 eV (62%) in rev-vdW-DF2, 0.19 eV (57%) in RPBE. An apparent activation energy of sticking is only a rough measure of the saddle's energy from the gas. RPBE has no dispersion term, so can put a state that dispersion binds, as it does a large adsorbed molecule, far too high. The methods' agreement is therefore also counted without it. A value “on a cluster” is a hybrid's on the slab, corrected to the named method on a cluster that is cut from it, and so isn't independent of that hybrid's."}], "members": [{"member": "(001)-2×1 with rebonded SB steps, at two neighbouring rebonded atoms at a step's foot (bare Si and bare Ge)", "note": "A path with no barrier was found."}, {"member": "(001)-2×1, at the two atoms of one dimer (bare Si and bare Ge)", "r²SCAN+rVV10": 0.18, "HSE06-D3(BJ)": 0.2, "rev-vdW-DF2": 0.26, "RPBE": 0.32, "ωB97M-V": 0.29}, {"member": "(110), at two bonded surface atoms (bare Si and bare Ge)", "r²SCAN+rVV10": 0.34, "CCSD(T) on a cluster": 0.53, "HSE06-D3(BJ)": 0.43, "rev-vdW-DF2": 0.45, "RPBE": 0.48, "ωB97M-V on a cluster": 0.53}], "agreement": {"margin": 0.03, "all methods but RPBE and CCSD(T) on a cluster and ωB97M-V on a cluster": {"on_each_member's_sign": {"agree": 2, "disagree": 0}, "on_each_pair's_order": {"agree": 1, "disagree": 0}}, "all methods": {"on_each_member's_sign": {"agree": 2, "disagree": 0}, "on_each_pair's_order": {"agree": 1, "disagree": 0}}, "HSE06-D3(BJ) against r²SCAN+rVV10": {"on_each_member's_sign": {"agree": 2, "disagree": 0}, "on_each_pair's_order": {"agree": 1, "disagree": 0}, "mean_difference": 0.055, "mean_absolute_difference_as_percent_of_the_mean_size": 21.2, "mean_absolute_difference_in_changes_between_members_as_percent_of_their_mean_size": 43.7}, "rev-vdW-DF2 against r²SCAN+rVV10": {"on_each_member's_sign": {"agree": 2, "disagree": 0}, "on_each_pair's_order": {"agree": 1, "disagree": 0}, "mean_difference": 0.095, "mean_absolute_difference_as_percent_of_the_mean_size": 36.5, "mean_absolute_difference_in_changes_between_members_as_percent_of_their_mean_size": 18.7}, "RPBE against r²SCAN+rVV10": {"on_each_member's_sign": {"agree": 2, "disagree": 0}, "on_each_pair's_order": {"agree": 1, "disagree": 0}, "mean_difference": 0.14, "mean_absolute_difference_as_percent_of_the_mean_size": 53.8, "mean_absolute_difference_in_changes_between_members_as_percent_of_their_mean_size": 0.0}}}, {"quantity": "the largest rise on the whole way from the reactants to the products, any desorption included, in eV", "methods_and_checks": [{"for": ["(001)-2×1 with rebonded SB steps, at two neighbouring rebonded atoms at a step's foot (bare Si and bare Ge)", "(001)-2×1, at the two atoms of one dimer (bare Si and bare Ge)"], "about": "Plane-wave PAW DFT on slabs in the DFT code, with no zero-point terms. A learned potential proposed the structures, r²SCAN+rVV10 converged them, and any other method is a single point on those. This sort of step missed our check against measurements. Against 3 measured activation energies of hydrides' and HCl's sticking on Si(001) and Ge(001), with zero-point terms added and the lowest of our mechanisms for each, r²SCAN+rVV10 was off by 0.33 eV on average (98% of their mean size), and too low in each. On the same structures the error was 0.26 eV (77%) in HSE06-D3(BJ), 0.21 eV (62%) in rev-vdW-DF2, 0.19 eV (57%) in RPBE. An apparent activation energy of sticking is only a rough measure of the saddle's energy from the gas. RPBE has no dispersion term, so can put a state that dispersion binds, as it does a large adsorbed molecule, far too high. The methods' agreement is therefore also counted without it."}, {"for": ["(110), at two bonded surface atoms (bare Si and bare Ge)"], "about": "Plane-wave PAW DFT on slabs in the DFT code, with no zero-point terms. A learned potential proposed the structures, r²SCAN+rVV10 converged them, and any other method is a single point on those. This sort of step missed our check against measurements. Against 3 measured activation energies of hydrides' and HCl's sticking on Si(001) and Ge(001), with zero-point terms added and the lowest of our mechanisms for each, r²SCAN+rVV10 was off by 0.33 eV on average (98% of their mean size), and too low in each. On the same structures the error was 0.26 eV (77%) in HSE06-D3(BJ), 0.21 eV (62%) in rev-vdW-DF2, 0.19 eV (57%) in RPBE. An apparent activation energy of sticking is only a rough measure of the saddle's energy from the gas. RPBE has no dispersion term, so can put a state that dispersion binds, as it does a large adsorbed molecule, far too high. The methods' agreement is therefore also counted without it. A value “on a cluster” is a hybrid's on the slab, corrected to the named method on a cluster that is cut from it, and so isn't independent of that hybrid's."}], "members": [{"member": "(001)-2×1 with rebonded SB steps, at two neighbouring rebonded atoms at a step's foot (bare Si and bare Ge)", "note": "A path with no barrier was found. The rise from the adsorbed complex is unknown."}, {"member": "(001)-2×1, at the two atoms of one dimer (bare Si and bare Ge)", "r²SCAN+rVV10": 0.18, "HSE06-D3(BJ)": 0.2, "rev-vdW-DF2": 0.26, "RPBE": 0.47, "ωB97M-V": 0.29}, {"member": "(110), at two bonded surface atoms (bare Si and bare Ge)", "r²SCAN+rVV10": 0.34, "CCSD(T) on a cluster": 0.53, "HSE06-D3(BJ)": 0.43, "rev-vdW-DF2": 0.45, "RPBE": 0.75, "ωB97M-V on a cluster": 0.53}], "agreement": {"margin": 0.03, "all methods but RPBE and CCSD(T) on a cluster and ωB97M-V on a cluster": {"on_each_member's_sign": {"agree": 2, "disagree": 0}, "on_each_pair's_order": {"agree": 1, "disagree": 0}}, "all methods": {"on_each_member's_sign": {"agree": 2, "disagree": 0}, "on_each_pair's_order": {"agree": 1, "disagree": 0}}, "HSE06-D3(BJ) against r²SCAN+rVV10": {"on_each_member's_sign": {"agree": 2, "disagree": 0}, "on_each_pair's_order": {"agree": 1, "disagree": 0}, "mean_difference": 0.055, "mean_absolute_difference_as_percent_of_the_mean_size": 21.2, "mean_absolute_difference_in_changes_between_members_as_percent_of_their_mean_size": 43.7}, "rev-vdW-DF2 against r²SCAN+rVV10": {"on_each_member's_sign": {"agree": 2, "disagree": 0}, "on_each_pair's_order": {"agree": 1, "disagree": 0}, "mean_difference": 0.095, "mean_absolute_difference_as_percent_of_the_mean_size": 36.5, "mean_absolute_difference_in_changes_between_members_as_percent_of_their_mean_size": 18.7}, "RPBE against r²SCAN+rVV10": {"on_each_member's_sign": {"agree": 2, "disagree": 0}, "on_each_pair's_order": {"agree": 1, "disagree": 0}, "mean_difference": 0.35, "mean_absolute_difference_as_percent_of_the_mean_size": 134.6, "mean_absolute_difference_in_changes_between_members_as_percent_of_their_mean_size": 75.0}}}, {"quantity": "the saddle's energy from the gas, in eV", "methods_and_checks": [{"for": ["(001)-2×1 with rebonded SB steps, at two neighbouring rebonded atoms at a step's foot (bare Si and bare Ge)", "(001)-2×1, at the two atoms of one dimer (bare Si and bare Ge)"], "about": "Plane-wave PAW DFT on slabs in the DFT code, with no zero-point terms. A learned potential proposed the structures, r²SCAN+rVV10 converged them, and any other method is a single point on those. This sort of step missed our check against measurements. Against 3 measured activation energies of hydrides' and HCl's sticking on Si(001) and Ge(001), with zero-point terms added and the lowest of our mechanisms for each, r²SCAN+rVV10 was off by 0.33 eV on average (98% of their mean size), and too low in each. On the same structures the error was 0.26 eV (77%) in HSE06-D3(BJ), 0.21 eV (62%) in rev-vdW-DF2, 0.19 eV (57%) in RPBE. An apparent activation energy of sticking is only a rough measure of the saddle's energy from the gas. RPBE has no dispersion term, so can put a state that dispersion binds, as it does a large adsorbed molecule, far too high. The methods' agreement is therefore also counted without it."}, {"for": ["(110), at two bonded surface atoms (bare Si and bare Ge)"], "about": "Plane-wave PAW DFT on slabs in the DFT code, with no zero-point terms. A learned potential proposed the structures, r²SCAN+rVV10 converged them, and any other method is a single point on those. This sort of step missed our check against measurements. Against 3 measured activation energies of hydrides' and HCl's sticking on Si(001) and Ge(001), with zero-point terms added and the lowest of our mechanisms for each, r²SCAN+rVV10 was off by 0.33 eV on average (98% of their mean size), and too low in each. On the same structures the error was 0.26 eV (77%) in HSE06-D3(BJ), 0.21 eV (62%) in rev-vdW-DF2, 0.19 eV (57%) in RPBE. An apparent activation energy of sticking is only a rough measure of the saddle's energy from the gas. RPBE has no dispersion term, so can put a state that dispersion binds, as it does a large adsorbed molecule, far too high. The methods' agreement is therefore also counted without it. A value “on a cluster” is a hybrid's on the slab, corrected to the named method on a cluster that is cut from it, and so isn't independent of that hybrid's."}], "members": [{"member": "(001)-2×1 with rebonded SB steps, at two neighbouring rebonded atoms at a step's foot (bare Si and bare Ge)", "note": "A path with no barrier was found."}, {"member": "(001)-2×1, at the two atoms of one dimer (bare Si and bare Ge)", "r²SCAN+rVV10": -0.21, "HSE06-D3(BJ)": -0.33, "rev-vdW-DF2": -0.1, "RPBE": 0.47, "ωB97M-V": -0.15}, {"member": "(110), at two bonded surface atoms (bare Si and bare Ge)", "r²SCAN+rVV10": -0.06, "CCSD(T) on a cluster": 0.1, "HSE06-D3(BJ)": -0.15, "rev-vdW-DF2": 0.07, "RPBE": 0.75, "ωB97M-V on a cluster": 0.04}], "agreement": {"margin": 0.03, "all methods but RPBE and CCSD(T) on a cluster and ωB97M-V on a cluster": {"on_each_member's_sign": {"agree": 1, "disagree": 1}, "on_each_pair's_order": {"agree": 1, "disagree": 0}}, "all methods": {"on_each_member's_sign": {"agree": 0, "disagree": 2}, "on_each_pair's_order": {"agree": 1, "disagree": 0}}, "HSE06-D3(BJ) against r²SCAN+rVV10": {"on_each_member's_sign": {"agree": 2, "disagree": 0}, "on_each_pair's_order": {"agree": 1, "disagree": 0}, "mean_difference": -0.105, "mean_absolute_difference_as_percent_of_the_mean_size": 77.8, "mean_absolute_difference_in_changes_between_members_as_percent_of_their_mean_size": 20.0}, "rev-vdW-DF2 against r²SCAN+rVV10": {"on_each_member's_sign": {"agree": 1, "disagree": 1}, "on_each_pair's_order": {"agree": 1, "disagree": 0}, "mean_difference": 0.12, "mean_absolute_difference_as_percent_of_the_mean_size": 88.9, "mean_absolute_difference_in_changes_between_members_as_percent_of_their_mean_size": 13.3}, "RPBE against r²SCAN+rVV10": {"on_each_member's_sign": {"agree": 0, "disagree": 2}, "on_each_pair's_order": {"agree": 1, "disagree": 0}, "mean_difference": 0.745, "mean_absolute_difference_as_percent_of_the_mean_size": 551.9, "mean_absolute_difference_in_changes_between_members_as_percent_of_their_mean_size": 86.7}}}, {"quantity": "the adsorption energy, in eV", "methods_and_checks": [{"for": ["(001)-2×1 with rebonded SB steps, at two neighbouring rebonded atoms at a step's foot (bare Si and bare Ge)", "(001)-2×1, at the two atoms of one dimer (bare Si and bare Ge)"], "about": "Plane-wave PAW DFT on slabs in the DFT code, with no zero-point terms. A learned potential proposed the structures, r²SCAN+rVV10 converged them, and any other method is a single point on those. This sort of step missed our check against measurements. Against 3 measured activation energies of hydrides' and HCl's sticking on Si(001) and Ge(001), with zero-point terms added and the lowest of our mechanisms for each, r²SCAN+rVV10 was off by 0.33 eV on average (98% of their mean size), and too low in each. On the same structures the error was 0.26 eV (77%) in HSE06-D3(BJ), 0.21 eV (62%) in rev-vdW-DF2, 0.19 eV (57%) in RPBE. An apparent activation energy of sticking is only a rough measure of the saddle's energy from the gas. RPBE has no dispersion term, so can put a state that dispersion binds, as it does a large adsorbed molecule, far too high. The methods' agreement is therefore also counted without it."}, {"for": ["(110), at two bonded surface atoms (bare Si and bare Ge)"], "about": "Plane-wave PAW DFT on slabs in the DFT code, with no zero-point terms. A learned potential proposed the structures, r²SCAN+rVV10 converged them, and any other method is a single point on those. This sort of step missed our check against measurements. Against 3 measured activation energies of hydrides' and HCl's sticking on Si(001) and Ge(001), with zero-point terms added and the lowest of our mechanisms for each, r²SCAN+rVV10 was off by 0.33 eV on average (98% of their mean size), and too low in each. On the same structures the error was 0.26 eV (77%) in HSE06-D3(BJ), 0.21 eV (62%) in rev-vdW-DF2, 0.19 eV (57%) in RPBE. An apparent activation energy of sticking is only a rough measure of the saddle's energy from the gas. RPBE has no dispersion term, so can put a state that dispersion binds, as it does a large adsorbed molecule, far too high. The methods' agreement is therefore also counted without it. A value “on a cluster” is a hybrid's on the slab, corrected to the named method on a cluster that is cut from it, and so isn't independent of that hybrid's."}], "members": [{"member": "(001)-2×1 with rebonded SB steps, at two neighbouring rebonded atoms at a step's foot (bare Si and bare Ge)", "r²SCAN+rVV10": -0.37, "HSE06-D3(BJ)": -0.55, "rev-vdW-DF2": -0.6, "RPBE": 0.04}, {"member": "(001)-2×1, at the two atoms of one dimer (bare Si and bare Ge)", "r²SCAN+rVV10": -0.39, "HSE06-D3(BJ)": -0.52, "rev-vdW-DF2": -0.36, "RPBE": 0.15, "ωB97M-V": -0.44}, {"member": "(110), at two bonded surface atoms (bare Si and bare Ge)", "r²SCAN+rVV10": -0.4, "CCSD(T) on a cluster": -0.43, "HSE06-D3(BJ)": -0.58, "rev-vdW-DF2": -0.38, "RPBE": 0.27, "ωB97M-V on a cluster": -0.49}], "agreement": {"margin": 0.03, "all methods but RPBE and CCSD(T) on a cluster and ωB97M-V on a cluster": {"on_each_member's_sign": {"agree": 3, "disagree": 0}, "on_each_pair's_order": {"agree": 0, "disagree": 0, "too_close_to_tell": 3}}, "all methods": {"on_each_member's_sign": {"agree": 0, "disagree": 3}, "on_each_pair's_order": {"agree": 0, "disagree": 1, "too_close_to_tell": 2}}, "HSE06-D3(BJ) against r²SCAN+rVV10": {"on_each_member's_sign": {"agree": 3, "disagree": 0}, "on_each_pair's_order": {"agree": 0, "disagree": 0, "too_close_to_tell": 3}, "mean_difference": -0.163, "mean_absolute_difference_as_percent_of_the_mean_size": 42.2, "mean_absolute_difference_in_changes_between_members_as_percent_of_their_mean_size": null}, "rev-vdW-DF2 against r²SCAN+rVV10": {"on_each_member's_sign": {"agree": 3, "disagree": 0}, "on_each_pair's_order": {"agree": 0, "disagree": 0, "too_close_to_tell": 3}, "mean_difference": -0.06, "mean_absolute_difference_as_percent_of_the_mean_size": 24.1, "mean_absolute_difference_in_changes_between_members_as_percent_of_their_mean_size": null}, "RPBE against r²SCAN+rVV10": {"on_each_member's_sign": {"agree": 0, "disagree": 3}, "on_each_pair's_order": {"agree": 0, "disagree": 0, "too_close_to_tell": 3}, "mean_difference": 0.54, "mean_absolute_difference_as_percent_of_the_mean_size": 139.7, "mean_absolute_difference_in_changes_between_members_as_percent_of_their_mean_size": null}}}, {"quantity": "the reaction energy, in eV", "methods_and_checks": [{"for": ["(001)-2×1 with rebonded SB steps, at two neighbouring rebonded atoms at a step's foot (bare Si and bare Ge)", "(001)-2×1, at the two atoms of one dimer (bare Si and bare Ge)"], "about": "Plane-wave PAW DFT on slabs in the DFT code, with no zero-point terms. A learned potential proposed the structures, r²SCAN+rVV10 converged them, and any other method is a single point on those. This sort of step missed our check against measurements. Against 3 measured activation energies of hydrides' and HCl's sticking on Si(001) and Ge(001), with zero-point terms added and the lowest of our mechanisms for each, r²SCAN+rVV10 was off by 0.33 eV on average (98% of their mean size), and too low in each. On the same structures the error was 0.26 eV (77%) in HSE06-D3(BJ), 0.21 eV (62%) in rev-vdW-DF2, 0.19 eV (57%) in RPBE. An apparent activation energy of sticking is only a rough measure of the saddle's energy from the gas. RPBE has no dispersion term, so can put a state that dispersion binds, as it does a large adsorbed molecule, far too high. The methods' agreement is therefore also counted without it."}, {"for": ["(110), at two bonded surface atoms (bare Si and bare Ge)"], "about": "Plane-wave PAW DFT on slabs in the DFT code, with no zero-point terms. A learned potential proposed the structures, r²SCAN+rVV10 converged them, and any other method is a single point on those. This sort of step missed our check against measurements. Against 3 measured activation energies of hydrides' and HCl's sticking on Si(001) and Ge(001), with zero-point terms added and the lowest of our mechanisms for each, r²SCAN+rVV10 was off by 0.33 eV on average (98% of their mean size), and too low in each. On the same structures the error was 0.26 eV (77%) in HSE06-D3(BJ), 0.21 eV (62%) in rev-vdW-DF2, 0.19 eV (57%) in RPBE. An apparent activation energy of sticking is only a rough measure of the saddle's energy from the gas. RPBE has no dispersion term, so can put a state that dispersion binds, as it does a large adsorbed molecule, far too high. The methods' agreement is therefore also counted without it. A value “on a cluster” is a hybrid's on the slab, corrected to the named method on a cluster that is cut from it, and so isn't independent of that hybrid's."}], "members": [{"member": "(001)-2×1 with rebonded SB steps, at two neighbouring rebonded atoms at a step's foot (bare Si and bare Ge)", "r²SCAN+rVV10": -2.46, "HSE06-D3(BJ)": -2.64, "rev-vdW-DF2": -2.38, "RPBE": -1.72}, {"member": "(001)-2×1, at the two atoms of one dimer (bare Si and bare Ge)", "r²SCAN+rVV10": -2.23, "HSE06-D3(BJ)": -2.36, "rev-vdW-DF2": -1.96, "RPBE": -1.37, "ωB97M-V": -2.36}, {"member": "(110), at two bonded surface atoms (bare Si and bare Ge)", "r²SCAN+rVV10": -2.17, "CCSD(T) on a cluster": -2.26, "HSE06-D3(BJ)": -2.32, "rev-vdW-DF2": -1.89, "RPBE": -1.19, "ωB97M-V on a cluster": -2.27}], "agreement": {"margin": 0.03, "all methods but RPBE and CCSD(T) on a cluster and ωB97M-V on a cluster": {"on_each_member's_sign": {"agree": 3, "disagree": 0}, "on_each_pair's_order": {"agree": 3, "disagree": 0}}, "all methods": {"on_each_member's_sign": {"agree": 3, "disagree": 0}, "on_each_pair's_order": {"agree": 3, "disagree": 0}}, "HSE06-D3(BJ) against r²SCAN+rVV10": {"on_each_member's_sign": {"agree": 3, "disagree": 0}, "on_each_pair's_order": {"agree": 3, "disagree": 0}, "mean_difference": -0.153, "mean_absolute_difference_as_percent_of_the_mean_size": 6.7, "mean_absolute_difference_in_changes_between_members_as_percent_of_their_mean_size": 17.2}, "rev-vdW-DF2 against r²SCAN+rVV10": {"on_each_member's_sign": {"agree": 3, "disagree": 0}, "on_each_pair's_order": {"agree": 3, "disagree": 0}, "mean_difference": 0.21, "mean_absolute_difference_as_percent_of_the_mean_size": 9.2, "mean_absolute_difference_in_changes_between_members_as_percent_of_their_mean_size": 69.0}, "RPBE against r²SCAN+rVV10": {"on_each_member's_sign": {"agree": 3, "disagree": 0}, "on_each_pair's_order": {"agree": 3, "disagree": 0}, "mean_difference": 0.86, "mean_absolute_difference_as_percent_of_the_mean_size": 37.6, "mean_absolute_difference_in_changes_between_members_as_percent_of_their_mean_size": 82.8}}}]}